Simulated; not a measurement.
{"step": "CH3N* → CH2N* + H*", "face": "Mo₃Si(110)", "about": "Part of a network of reactions for the thermal atomic layer deposition of Mo3Si on itself. The slab was cut from the crystal at rev-vdW-DF2's lattice (a = 4.891 Å), and is 6.7 Å thick, with its lowest 44% of atoms held and Si outermost. In rev-vdW-DF2 it had the lowest surface energy of 15 endings of 5 low-index faces that aren't polar, each in its smallest cell, at chemical potentials midway between those of the film's equilibria with its two neighbouring solids. In rev-vdW-DF2's tests of this slab with Cl, CO and an adatom, a finer k-mesh than the energies' moved an energy of adsorption by up to 0.008 eV (0.5%), a wider cell (where the site was the same) by 0.005 eV (0.3%), and more held layers by 0.05 eV (3.1%), where the percentages are of those energies' mean size.", "method": "Plane-wave PAW DFT in our DFT code. rev-vdW-DF2 made the structures and vibrations, from starts that learned potentials proposed, and r²SCAN+rVV10, optB88-vdW and RPBE are single points on those structures. optB88-vdW is close kin to rev-vdW-DF2, so their agreement shows little, and RPBE has no dispersion, so it binds large fragments too weakly. A star marks what is adsorbed. Each fragment is alone in its cell on a clean face, where a film that grows is crowded and rough. Energies are electronic, with no zero-point energy unless they say so. The slab is Mo48Si24, with its lowest 32 atoms held, in a cell of 1.35 nm² by 22.5 Å, with a dipole correction. Its k-mesh is 2×2 shifted for structures and 3×3 shifted for energies, which are extrapolated from a Gaussian smearing of 0.2 eV. Each energy had a search for lower electronic states. rev-vdW-DF2's also tested for a magnet, and the other methods have spin only where it found one. Wavenumbers are with the slab held still, so by the reduced mass the stretch of a bond to one of its atoms is too low, by up to about half where that atom is much the lighter. Reactants and products are each at their lowest found, and apart, from runs that aren't among those timed here. Atoms count as bonded within 1.22 times the sum of their covalent radii plus 0.1 Å, and hollows of different stacking aren't told apart.", "search": "The learned potential PET-MAD began 18 scans and 40 guesses with the bonds half made, and refined the lowest, which it also tried at 24 other places. Another learned potential climbed from 32 copies of the lowest tops. DFT tried 2 of the lowest paths, and a lower one may exist. Moves between sites and conformers are taken to be faster than the step. One calculator jumped between all these structures, which is the likely cause of any warning on its trajectory's energy.", "known_errors": ["Against 15 barriers of small molecules on Ru, Rh, Ir and NiAl, derived from measurements (three are those of functionals that match molecular beams, one of them RPBE), the mean absolute error was 0.41 eV (46% of the mean size) in rev-vdW-DF2, 0.50 (55%) in r²SCAN+rVV10, 0.35 (39%) in optB88-vdW and 0.16 (18%) in RPBE. On average rev-vdW-DF2 put the 7 from the gas 0.56 eV (77%) too low, the 5 splittings on the surface 0.29 eV (31%) too low and the 3 recombinations 0.28 eV (22%) too high. In rev-vdW-DF2, 29 differences between them of over 0.2 eV (0.87 on average) were 58% off, and 86% had the right sign. So rev-vdW-DF2 missed our pass mark (0.2 eV and 25%, with differences under 50% off and 85% right in sign). RPBE met it. Trends between faces are barely tested. No measured case had a halogen, a precursor or a large ligand, or was on Mo or a silicide.", "A random 162 steps were searched again on PET-MAD alone, about three times as hard and from another seed. In rev-vdW-DF2 its top was over 0.1 eV lower (about 14% of a typical barrier) in 24, and that much higher in 11. Only 10 of the lower ones were converged saddles that lead to the products, and those were at most 0.5 eV lower.", "As a test of the program alone, VASP made r²SCAN+rVV10 single points on the same structures for 1099 steps of smaller fragments without spin. Its barriers differed from our DFT code's by a mean 0.004 eV (0.6% of their mean size), and by at most 0.03."], "outcome": "The top is a saddle that was converged on DFT's forces, with a negative curvature along its mode. DFT relaxations from its two sides gave the structures before and after it. Those could stop at 0.05 eV/Å, so either may be a shelf and no true minimum.", "top_above_the_reactants_eV": {"rev-vdW-DF2": 0.88, "r²SCAN+rVV10": 0.89, "optB88-vdW": 0.96, "RPBE": 1.0, "range": "0.12 eV, 13% of their mean size (0.08 eV without RPBE)"}, "reaction_energy_eV": {"rev-vdW-DF2": 0.51, "r²SCAN+rVV10": 0.52, "optB88-vdW": 0.59, "RPBE": 0.68, "range": "0.17 eV, 30% of their mean size (0.08 eV without RPBE)", "signs": "agree"}, "rates": {"about": "By transition-state theory, at kT/h over the highest in free energy of the top and the two sides, with no tunnelling, diffusion or count of equivalent paths. Where two fragments meet, a constant is per site, and is to be multiplied by both coverages. The adsorbate's atoms vibrate harmonically on a rigid slab, with imaginary modes and those under 50 cm⁻¹ raised to that, which understates the entropy of what is loosely bound.", "°C": [200, 300, 400], "forward": {"rev-vdW-DF2_zero_point_change_to_the_top_eV": -0.14, "rev-vdW-DF2_prefactor_over_the_top_at_300_°C_per_s": "2.4e+12", "log10_rate_constant_per_s": {"rev-vdW-DF2": [4.5, 5.9, 6.9], "r²SCAN+rVV10": [4.4, 5.8, 6.8], "optB88-vdW": [3.7, 5.2, 6.3], "RPBE": [3.2, 4.9, 6.0], "range": [1.3, 1.0, 0.9], "range_without_RPBE": [0.8, 0.7, 0.6]}}, "backward": {"rev-vdW-DF2_zero_point_change_to_the_top_eV": -0.03, "rev-vdW-DF2_prefactor_over_the_top_at_300_°C_per_s": "1.1e+13", "log10_rate_constant_per_s": {"rev-vdW-DF2": [9.4, 10.1, 10.5], "r²SCAN+rVV10": [9.4, 10.0, 10.5], "optB88-vdW": [9.3, 10.0, 10.5], "RPBE": [9.9, 10.5, 10.9], "range": [0.6, 0.5, 0.4], "range_without_RPBE": [0.1, 0.1, 0.0]}}}, "in_rev-vdW-DF2": {"apart": {"CH3N*": "N to 2 Mo and 1 Si", "CH2N*": "C to 1 Mo; N to 2 Mo and 1 Si", "H*": "H to 3 Mo"}, "along_the_path": {"before": {"eV_against_the_top_on_the_structures_mesh": -0.88, "parting_C1–H4_Å": 1.1, "bonded": "N to 2 Mo and 1 Si"}, "top": {"eV_against_the_top_on_the_structures_mesh": 0.0, "parting_C1–H4_Å": 1.64, "bonded": "C to 1 Mo; H to 1 Mo; N to 2 Mo and 1 Si"}, "after": {"eV_against_the_top_on_the_structures_mesh": -0.16, "parting_C1–H4_Å": 2.26, "bonded": "C to 1 Mo; H to 1 Mo and 1 Si; N to 2 Mo and 1 Si"}}, "at_the_top": {"bonds_to_the_slab_Å": {"C1–Mo(s)": [2.31], "H4–Mo(s)": [1.8], "N5–Si(s)": [1.78], "N5–Mo(s)": [2.21, 2.22]}, "own_bonds_Å": {"C1–H2": 1.1, "C1–H3": 1.09, "C1–N5": 1.39}, "bader_charge_e": -1.29, "bader_charges_e": {"C1": 0.29, "H2": 0.05, "H3": 0.06, "H4": -0.16, "N5": -1.53}, "work_function_eV": {"clean": 4.7, "with_it": 4.37}, "d_band_centre_of_the_bonded_atoms_when_clean_eV": -0.28, "largest_move_of_a_slab_atom_Å": 0.21, "wavenumbers_cm-1": "851i 203 279 386 446 488 534 878 1039 1147 1195 1426 1655 2967 3059", "structure_Å": "C1 0.00 0.00 1.80; H2 0.54 0.79 2.35; H3 -0.20 -0.91 2.38; H4 1.39 -0.56 1.14; N5 -1.02 0.44 0.97; Mo(s) 0.56 -0.23 -0.42; Mo(s) -2.44 -0.43 -0.48; Si(s) -1.08 1.92 -0.01"}}, "run_times": ["a search for a fragment's poses with the learned potential PET-MAD (77 atoms): 251 s on 16 vCPUs (Intel Xeon).", "a search for a step's saddles with the learned potential PET-MAD (77 atoms): 480 s on 16 vCPUs (Intel Xeon).", "rev-vdW-DF2 search for a saddle and its ends in our DFT code, with the learned potential PET-MAD choosing the steps (77 atoms): 675 s on 16 vCPUs (Intel Xeon).", "rev-vdW-DF2 relaxation of a slab in our DFT code (72 atoms): 31 s on 16 vCPUs (AMD EPYC).", "rev-vdW-DF2 single point on a slab in our DFT code, with a search for lower electronic states, 3 runs (72 to 77 atoms): 19 to 386 s each on 16 vCPUs (AMD EPYC, Intel Xeon).", "r²SCAN+rVV10 single point on a slab in our DFT code, with a search for lower electronic states, 2 runs (72 to 77 atoms): 95 to 608 s each on 16 vCPUs (AMD EPYC, Intel Xeon).", "optB88-vdW single point on a slab in our DFT code, with a search for lower electronic states, 2 runs (72 to 77 atoms): 30 to 98 s each on 16 vCPUs (AMD EPYC).", "RPBE single point on a slab in our DFT code, with a search for lower electronic states, 2 runs (72 to 77 atoms): 39 to 101 s each on 16 vCPUs (AMD EPYC).", "searches for saddles and their ends with a learned potential, and not DFT (77 atoms): 20 s on one shared H100.", "rev-vdW-DF2 force constants of an adsorbate by finite differences in our DFT code (77 atoms): 417 s on 16 vCPUs (AMD EPYC)."]}